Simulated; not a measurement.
{"formula": "Sc4BSeS2", "space_group": "I-4m2", "property": "electric field gradients and quadrupole couplings", "method": {"name": "r²SCAN", "program": "dft", "known_error": "In our tests on 74 crystals, 83 quadrupole couplings of various elements lay typically 10% from the measured ones, and within 25% four times in five, though small ones can be far off."}, "notes": ["The gradients are for atoms at rest. Vzz is the tensor's principal value of largest size. A coupling is the size of eQVzz/h, for the isotope's tabulated quadrupole moment Q (Stone, IAEA, INDC(NDS)-0833, 2021). A site's number counts its element's sites in the structure's order."], "values": {"sites": {"Sc1": {"Vzz_1e21_V_per_m2": -1.97, "asymmetry": 0.56, "isotope": "45Sc", "quadrupole_coupling_size_MHz": 10.5, "highest_NQR_line_MHz": 2.17}, "Sc2": {"Vzz_1e21_V_per_m2": -4.26, "asymmetry": 0.2, "isotope": "45Sc", "quadrupole_coupling_size_MHz": 22.6, "highest_NQR_line_MHz": 4.83}, "B": {"Vzz_1e21_V_per_m2": -0.57, "asymmetry": 0.0, "Vzz_axis": "along c (towards a neighbouring Sc)", "isotope": "11B", "quadrupole_coupling_size_MHz": 0.561, "highest_NQR_line_MHz": 0.281}, "Se": {"Vzz_1e21_V_per_m2": 0.15, "asymmetry": 0.0}, "S1": {"Vzz_1e21_V_per_m2": 3.24, "asymmetry": 0.0, "isotope": "33S", "quadrupole_coupling_size_MHz": 5.44, "highest_NQR_line_MHz": 2.72}, "S2": {"Vzz_1e21_V_per_m2": -0.94, "asymmetry": 0.0, "isotope": "33S", "quadrupole_coupling_size_MHz": 1.57, "highest_NQR_line_MHz": 0.785}}}, "structure": {"cell": {"a": 5.208, "c": 10.54}, "sites": [["Sc", "4e", 0, 0, 0.2242], ["Sc", "4f", 0, 0.5, 0.5048], ["B", "2a", 0, 0, 0], ["Se", "2c", 0, 0.5, 0.25], ["S", "2b", 0, 0, 0.5], ["S", "2d", 0, 0.5, 0.75]], "relaxed_in": "r²SCAN", "starting_structure": "a calculated one from the Alexandria database"}, "ground_state": {"method": "r²SCAN", "program": "dft", "energy_above_hull_meV_per_atom": 83, "magnetic_order": "none"}, "notes_on_the_results": {"notes": ["By Löwdin's projections, B's p orbital along the axis of Vzz holds 1.01 electrons, and the two across it 0.95 each on average. These counts move charge from anions to cations, so they compare only between sites with like neighbours, and to about 0.03 electron. In our tests an imbalance of under 0.2 electron followed the gradient poorly.", "At Sc1, Sc2, Se, S1 and S2, a coarser mesh of k-points may change the gradient by up to a quarter, or by 0.04 × 10²¹ V/m² where it is small."]}, "run_times": {"this_property": ["r²SCAN single point with electric field gradients (8 atoms, 3,200 k-points): 13 s on 16 vCPUs (AMD EPYC).", "r²SCAN single point with electric field gradients (8 atoms, 1,600 k-points): 19 s on 4 vCPUs (AMD EPYC).", "r²SCAN single point (8 atoms, 600 k-points): 16 s on 4 vCPUs (Intel Xeon).", "Together these used 5.8 vCPU-minutes."]}}